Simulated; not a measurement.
{"formula": "Ag2AsOF5", "space_group": "Imm2", "property": "spin–orbit splittings at the band edges", "method": {"name": "r²SCAN with spin–orbit coupling", "program": "dft", "known_error": "In our tests on 11 semiconductors with no atom heavier than tellurium, r²SCAN's split-off energies were typically 5% under the measured ones (in Carrier and Wei, arXiv:cond-mat/0403409), while its gaps are usually too narrow, and its spin splittings have had only one test against measurement (Sakano et al., arXiv:1205.3005)."}, "notes": ["The bands, and so the gap, were made self-consistent with spin–orbit coupling, with no atom moved.", "Coordinates of k are in the reciprocal axes of the conventional cell.", "The remaining notes are on the crystal's structure and ground state.", "r²SCAN puts Cu's and Ag's filled d levels too high, so such a compound's gap is typically 1 to 2 eV too narrow, and can close."], "values": {"r²SCAN_gap_without_the_coupling_eV": 1.92, "r²SCAN_gap_with_the_coupling_eV": 1.85, "valence_top_at": "near k = (0.25, 0.33, 0)", "conduction_bottom_at": "Γ", "valence_spin_splitting_meV": 37, "conduction_spin_splitting_meV": 0, "conduction_spin_splitting_coefficient_α_eV_Å": "under 0.05"}, "structure": {"cell": {"a": 6.196, "b": 7.875, "c": 6.275}, "sites": [["Ag", "4d", 0, 0.2426, 0], ["As", "2a", 0, 0, 0.4384], ["O", "2a", 0, 0, 0.1694], ["F", "2a", 0, 0, 0.7221], ["F", "4c", 0.2908, 0, 0.4627], ["F", "4d", 0, 0.224, 0.4628]], "relaxed_in": "r²SCAN", "starting_structure": "a calculated one, made by putting other elements into a structure from the Materials Project or the Crystallography Open Database and relaxing it with the learned potential PET-OMat"}, "ground_state": {"method": "r²SCAN", "program": "dft", "energy_above_hull_meV_per_atom": 66, "magnetic_order": "none"}, "notes_on_the_results": {"notes": ["Without the coupling, neither edge is a threefold level that lies clear of the other bands, so no split-off energy is given.", "Spins at the valence edge: the band's two branches lie 37 meV apart. The edge is a valley away from the k-points at which time reversal makes them meet, so it has no linear coefficient. Of such points the band comes nearest to the edge at the zone-boundary point k = (0.5, 0.5, 0), 17 meV lower, near which its branches part by 2αk, with α of 0.10 eV Å roughly along [2 1 0], 0.06 along [0 0 1], and next to nothing at right angles to both.", "Spins at the conduction edge: the band's two branches lie within 1 meV of each other. Near Γ they have no splitting that is linear in k, or one with a coefficient under 0.05 eV Å. The fit gives about 0.007, which is too small to be resolved here."]}, "run_times": {"this_property": ["r²SCAN+SOC single point with band energies (9 atoms, 4×4×4 k-mesh, with a search for the band edges over many further k-points): 17 s on 16 vCPUs (AMD EPYC)."]}}